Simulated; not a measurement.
{"formula": "Y6Al2O", "space_group": "Fm-3m", "property": "shifts of the vibrations at Γ with pressure", "method": {"name": "harmonic modes at Γ, from force constants by displacements in r²SCAN, in cells with 2% less and more volume, with the shape and atoms relaxed, in the same magnetic order", "program": "The DFT code, with our own scripts for the modes and their slopes", "known_error": "In our only test on a metal, Sb, the slope was nearly twice the measured one, while in 14 insulators without moments, half of 62 measured slopes, all under 10 cm⁻¹ per GPa, were met within 0.4."}, "notes": ["A Grüneisen parameter is −d ln ν/d ln V, and a slope is that times the frequency over the bulk modulus, both at zero pressure and 0 K.", "Under 50 cm⁻¹ neither a Grüneisen parameter nor a slope counts as a value, since a small error in the forces can change them much.", "In our tests, two codes' Grüneisen parameters differed by up to 0.15 for lines above 170 cm⁻¹, and mostly by up to 0.4 for those from 90 to 150, and none under 90 was compared. For a line near 90 cm⁻¹ that pressure softens fast, they were −5.9 and −4.4.", "In our tests on 20 non-magnetic metals in r²SCAN, 1.5 times the k-points along each axis changed the highest line's Grüneisen parameter by 3% or less in 18, and by 10 and 14% in the other two.", "The magnetic order lowers the symmetry, and so splits some lines. Their means are given.", "The k-points can move a metal's low modes far: in our tests a denser mesh raised one by half in one metal, and made a large imaginary one real in another."], "caution": "Some of these results are doubtful; see the notes after them.", "values": {"highest_mode_slope_cm-1_per_GPa": 11.1, "highest_mode_gruneisen_parameter": 2.03, "least_gruneisen_parameter_of_modes_from_50_cm-1": 0.6, "modes": [{"frequency_cm-1": 50, "symmetry": "T1g", "allowed_in": "neither Raman nor infrared", "gruneisen_parameter": null, "slope_cm-1_per_GPa": null, "kinetic_energy_and_motion": "Y 100%; turns Y₆O groups"}, {"frequency_cm-1": 118, "symmetry": "Eg", "allowed_in": "Raman", "gruneisen_parameter": 1.9, "slope_cm-1_per_GPa": 3.4, "kinetic_energy_and_motion": "Y 100%; stretches Y–O antisymmetrically"}, {"frequency_cm-1": 125, "symmetry": "T2u", "allowed_in": "neither Raman nor infrared", "gruneisen_parameter": 0.6, "slope_cm-1_per_GPa": 1.2, "kinetic_energy_and_motion": "Y 100%; bends Y₆O groups"}, {"frequency_cm-1": 139, "symmetry": "T2g", "allowed_in": "Raman", "gruneisen_parameter": 1.7, "slope_cm-1_per_GPa": 3.7, "kinetic_energy_and_motion": "Y 100%; bends Y₆O groups"}, {"frequency_cm-1": 146, "symmetry": "T1u", "allowed_in": "infrared", "gruneisen_parameter": 2.9, "slope_cm-1_per_GPa": 6.4, "kinetic_energy_and_motion": "Y 65%, Al 29%; bends Y₆O groups"}, {"frequency_cm-1": 181, "symmetry": "T2g", "allowed_in": "Raman", "gruneisen_parameter": 1.67, "slope_cm-1_per_GPa": 4.7, "kinetic_energy_and_motion": "Al 100%"}, {"frequency_cm-1": 184, "symmetry": "T1u", "allowed_in": "infrared", "gruneisen_parameter": 1.43, "slope_cm-1_per_GPa": 4.1, "kinetic_energy_and_motion": "Al 61%, Y 38%"}, {"frequency_cm-1": 214, "symmetry": "A1g", "allowed_in": "Raman", "gruneisen_parameter": 1.55, "slope_cm-1_per_GPa": 5.1, "kinetic_energy_and_motion": "Y 100%; stretches Y–O symmetrically"}, {"frequency_cm-1": 353, "symmetry": "T1u", "allowed_in": "infrared", "gruneisen_parameter": 2.03, "slope_cm-1_per_GPa": 11.1, "kinetic_energy_and_motion": "O 91%; stretches Y–O antisymmetrically"}], "bulk_modulus_GPa": 65}, "structure": {"cell": {"a": 9.569}, "sites": [["Y", "24e", 0.2476, 0, 0], ["Al", "8c", 0.25, 0.25, 0.25], ["O", "4a", 0, 0, 0]], "relaxed_in": "r²SCAN", "starting_structure": "a calculated one from the Alexandria database"}, "ground_state": {"method": "r²SCAN", "program": "dft", "energy_above_hull_meV_per_atom": 77, "magnetic_order": "antiferromagnetic"}, "notes_on_the_results": {"notes": ["If it's really a metal, free electrons largely hide the infrared lines.", "A separate calculation of its harmonic spectrum, by frozen waves, found no imaginary mode at its own wavevectors.", "The remaining notes are on the crystal's structure and ground state.", "DFT often gives a metal weak moments that the real one lacks, so this one's may not be real.", "In its magnetic order, a distortion strains the crystal by up to 0.4%, which is averaged out in the structure that is given."]}, "run_times": {"this_property": ["r²SCAN relaxation in a fixed cell, 5 runs (18 atoms, 242 k-points, spin-polarised): from 26 s to 60 s (both of those: 4 steps) on 16 vCPUs, summing to 3.4 min.", "r²SCAN finite-difference Γ-point phonons with their ground state, 3 runs (18 atoms, 242 k-points, spin-polarised): 25 to 71 min each on 16 vCPUs (Intel Xeon), summing to 2.1 h.", "Together these used 35 vCPU-hours."]}}